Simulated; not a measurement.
{"formula": "AuAsO4", "space_group": "Cc", "property": "Mössbauer parameters", "of": {"nucleus": "197Au"}, "method": {"name": "r²SCAN+rVV10", "program": "dft", "known_error": "Those of linear gold(I) were 11 to 38% too small, and those of square-planar gold(III) up to 1.9 mm/s off, most of all where the measured one is near zero."}, "notes": ["Spin–orbit coupling is left out, which can move the gradients at and beside Au. In our tests it moved some heavy elements' by next to nothing, and Bi's in Bi₂Se₃ by over half.", "Where the asymmetry is near 1, the signs and Vzz's axis say little.", "The remaining notes are on the crystal's structure and ground state.", "In our tests on compounds of Rh, Ir, Pd, Pt or Au with oxygen or a halogen, the gap in r²SCAN+rVV10 was typically 30 to 50% narrower than HSE06's, which may itself be too wide."], "values": {"sites": {"Au": {"isomer_shift_mm_per_s": null, "quadrupole_splitting_mm_per_s": 1.61, "Vzz_1e21_V_per_m2": 13.2, "asymmetry": 0.99}}}, "structure": {"cell": {"a": 5.704, "b": 10.562, "c": 6.196, "beta": 108.62}, "sites": [["Au", "4a", 0, 0.1359, 0], ["As", "4a", 0.0888, 0.3356, 0.6276], ["O", "4a", 0.1032, 0.186, 0.7331], ["O", "4a", 0.1431, 0.3192, 0.3693], ["O", "4a", 0.3508, 0.0771, 0.1499], ["O", "4a", 0.3635, 0.416, 0.7504]], "relaxed_in": "r²SCAN+rVV10", "starting_structure": "a calculated one from the Alexandria database"}, "ground_state": {"method": "r²SCAN+rVV10", "program": "dft", "energy_above_hull_meV_per_atom": 102, "magnetic_order": "none"}, "notes_on_the_results": {"notes": ["The parameters are for atoms at rest. Velocities are for the γ ray of 77.3 keV. The splitting has the sign of eQVzz, for the ground level's tabulated quadrupole moment Q of +547 mb (Stone, IAEA, INDC(NDS)-0833, 2021).", "At Au the isomer shift comes out as 0.00 mm/s.", "At Au the asymmetry is so near 1 that the quadrupole splitting and Vzz have no sign.", "By Löwdin's projections in the DFT code, Au's d orbitals hold 8.97 electrons, and dxy + dx²−y² − (dxz + dyz)/2 − dz² is +0.34, with z along the axis of Vzz. These counts move charge from anions to cations, so they compare only between sites with like neighbours, and to about 0.03 electron. A positive imbalance makes Vzz more positive, but uneven p orbitals, which aren't counted, often outweigh it.", "The isomer shift is against a source in Pt, from the density at the nucleus by a straight line that is fitted to the measured shifts of 12 sites. It misses those by nearly a fifth of their range, so the shift isn't given as a value.", "The remaining notes are on the crystal's structure and ground state.", "The crystal lies 102 meV per atom above another structure of this formula, one from the Materials Project in space group C2/c."]}, "run_times": {"this_property": ["r²SCAN+rVV10 single point with electric field gradients (12 atoms, 240 k-points): 66 s on 4 vCPUs (Intel Xeon).", "r²SCAN+rVV10 single point (12 atoms, 240 k-points): 30 s on 16 vCPUs (Intel Xeon).", "Together these used 12 vCPU-minutes."]}}